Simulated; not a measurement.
{"formula": "LaAg3Ti4O12", "space_group": "Im-3", "property": "Bader charges", "method": {"name": "r²SCAN, with Bader's analysis of the density", "program": "our DFT code", "known_error": "In our tests on over 100 crystals, our DFT code's and VASP's mean charges of an element differed by 0.01 e in the median, and by about 0.3 e at most, in perchlorates, where our DFT code's match a calculation with all the electrons."}, "notes": ["A Bader charge is not an oxidation state: in a salt it's usually smaller, and in an alloy it also counts how the atoms share the space.", "Our own script averages the atoms' charges, and gives any maximum of the density on a bond between two like atoms of a non-metal or metalloid to those atoms.", "Electrons between the atoms, as in an electride, count as an atom's unless the density has a maximum there.", "The remaining notes are on the crystal's structure and ground state.", "Without a U, r²SCAN can turn an insulating oxide or halide with moments into a metal.", "r²SCAN can give a metal moments that are too large, or that the real one lacks, and can choose the wrong order."], "structure": {"cell": {"a": 7.649}, "sites": [["Ag", "6b", 0, 0.5, 0.5], ["La", "2a", 0, 0, 0], ["Ti", "8c", 0.25, 0.25, 0.25], ["O", "24g", 0, 0.1962, 0.2833]], "relaxed_in": "r²SCAN", "starting_structure": "a calculated one from the Open Quantum Materials Database"}, "values": {"mean_charges_e": {"Ag": 0.93, "La": 2.15, "Ti": 2.34, "O": -1.19}, "mean_basin_volumes_Å3": {"Ag": 14.9, "La": 16.0, "Ti": 6.8, "O": 11.3}}, "ground_state": {"method": "r²SCAN", "program": "our DFT code", "energy_above_hull_meV_per_atom": 22, "magnetic_order": "ferromagnetic"}, "notes_on_the_results": {"notes": ["The remaining notes are on the crystal's structure and ground state.", "The ground state's Fermi level lies about 0.4 eV below a gap of about 0.8 eV, with 2 holes between them for every 20 atoms."]}, "run_times": {"this_property": ["Our DFT code, r²SCAN single point with Bader charges (20 atoms, 8×8×8 k-mesh, spin-polarised): 18 s on 16 vCPUs (AMD EPYC)."]}}